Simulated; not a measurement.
{"formula": "Sr3GdRhO6", "space_group": "R-3c", "property": "dielectric response", "method": {"name": "r²SCAN finite displacements for the vibrations and the Born charges, by forces and Berry phases, and HSE06 perturbation theory for the electronic permittivity, at 0 K, in its magnetic order", "program": "dft", "known_error": "In our tests of this method on magnetic insulators in which HSE06 gave a value, most of them with a U, the electronic permittivity was typically 5% from the measured one (12 crystals, whose mean errors reached 10%), and the static one typically 7% (15, many measured at room temperature, whose mean errors reached 21%)."}, "notes": ["Perturbation theory here doesn't take r²SCAN with spin, so the electronic permittivity is HSE06's, on the same structure.", "The indices and the reflectance, at normal incidence, hold well below the gap and above the vibrations, and the polarisability is by Clausius and Mossotti's relation. A single permittivity is a mean over directions, and the single index and the reflectance follow from the mean electronic permittivity. The principal indices are listed lowest first, and the birefringence is their spread.", "Tensors have x along a and y in the plane of a and b, and a Born tensor is that of the atom at its site's listed position, with a row for each direction of the field.", "The listed frequencies are harmonic, at Γ and transverse, with each degenerate set given once. Stability away from Γ wasn't calculated.", "The remaining notes are on the crystal's structure and ground state.", "The gap in r²SCAN is typically 20 to 30% too narrow, by our tests.", "r²SCAN can choose the wrong magnetic order, or give one to a crystal that really has none."], "caution": "The crystal's structure or ground state is in some doubt; see the notes after the results.", "values": {"static_permittivity": 13.7, "electronic_permittivity": 4.17, "ionic_permittivity": 9.5, "refractive_index": 2.04, "principal_refractive_indices": [1.981, 1.981, 2.159], "birefringence": 0.178, "reflectance_below_the_gap": 0.117, "electronic_polarisability_Å3_per_formula_unit": 19.4, "static_permittivity_tensor": [[12.8, 0, 0], [0, 12.8, 0], [0, 0, 15.5]], "electronic_permittivity_tensor": [[3.93, 0, 0], [0, 3.93, 0], [0, 0, 4.66]], "born_charges_e": [{"site": "Sr", "mean": 2.63, "tensor": [[2.64, 0, 0], [0, 2.91, 0.39], [0, 0.26, 2.35]]}, {"site": "Gd", "mean": 3.69, "tensor": [[2.31, 0, 0], [0, 2.31, 0], [0, 0, 6.46]]}, {"site": "Rh", "mean": 1.4, "tensor": [[1.3, -0.05, 0], [0.05, 1.3, 0], [0, 0, 1.58]]}, {"site": "O", "mean": -2.17, "tensor": [[-1.66, 0.43, -0.15], [0.35, -2.32, 0.32], [-0.2, 0.35, -2.52]]}], "infrared_active_frequencies_cm-1": [113, 124, 132, 142, 157, 165, 184, 221, 246, 301, 335, 370, 388, 402, 440, 473, 518], "permittivity_that_each_adds": [0.04, 0.03, 0.27, 0.26, 0.06, 3.44, 0.79, 1.99, 0.07, 0.1, 0.14, 0.0, 1.02, 0.08, 0.22, 0.76, 0.24], "other_optical_frequencies_cm-1": [91, 111, 117, 119, 141, 153, 166, 186, 198, 210, 218, 218, 254, 289, 307, 359, 379, 381, 469, 477, 506, 525, 528, 538, 570], "highest_polar_longitudinal_frequency_cm-1": 595}, "structure": {"cell": {"a": 9.793, "c": 11.413}, "sites": [["Sr", "18e", 0.3697, 0, 0.25], ["Gd", "6a", 0, 0, 0.25], ["Rh", "6b", 0, 0, 0], ["O", "36f", 0.0231, 0.1805, 0.3896]], "relaxed_in": "r²SCAN", "starting_structure": "a calculated one from the Materials Project"}, "ground_state": {"method": "r²SCAN", "program": "dft", "energy_above_hull_meV_per_atom": 0, "magnetic_order": "ferromagnetic", "kind_of_order_is_decided_in_this_method": false}, "notes_on_the_results": {"notes": ["Of the 9.50 that the ions add to the mean permittivity, 3.44 comes from the vibration at 165 cm⁻¹ (kinetic energy 55% Sr, 21% Rh and 14% O), 1.99 from that at 221 cm⁻¹ (35% Gd, 32% Rh and 28% O) and 1.02 from that at 388 cm⁻¹ (77% O and 21% Rh). The lowest vibration that adds 0.1 or more is at 132 cm⁻¹ (73% Sr and 14% Gd), and adds 0.27. The polar vibrations' mean frequency, weighted by what each adds and taken over inverse squares, is 200 cm⁻¹.", "The lowest optical vibration's kinetic energy is 66% Gd and 25% Sr, and the highest one's 100% O.", "The structure's symmetry forbids piezoelectricity.", "For comparison, the crystal was relaxed again and calculated wholly in PBEsol. Its volume there is 2.4% smaller. Its gap on the k-mesh is then 1.96 eV. That gives a mean electronic permittivity of 5.09 and a static one of 15.2, with the lowest vibration at 90 cm⁻¹. That relaxation, and any run in PBEsol with phonons or Berry phases, count in this record's times, but not in its values.", "The remaining notes are on the crystal's structure and ground state.", "The magnetic order is undecided, since the lowest states are too close to rank with confidence.", "The gap depends on the order: in r²SCAN and on the same k-points, another state, with opposed spins and no net moment, has a gap that is 0.05 eV wider."]}, "run_times": {"this_property": ["r²SCAN finite-difference Γ-point phonons with their ground state (22 atoms, 54 k-points, spin-polarised): 8.1 min on 16 vCPUs (Intel Xeon).", "r²SCAN single point with Berry-phase polarisation, 13 runs (22 atoms, 5×5×5 k-mesh, spin-polarised): 15 s to 2.0 min each on 16 vCPUs (Intel Xeon), summing to 16 min.", "HSE06 single point (22 atoms, 3×3×3 k-mesh, spin-polarised): 50 s on 16 vCPUs (Intel Xeon).", "HSE06 DFPT permittivity and Born charges with their ground state (22 atoms, 3×3×3 k-mesh, further k-points of its own for the field's response, spin-polarised): 6.3 min on 32 vCPUs (Intel Xeon).", "PBEsol single point, 2 runs (22 atoms, spin-polarised): 14 s (32 k-points) and 24 s (128 k-points) on 4 vCPUs (AMD EPYC).", "PBEsol relaxation (22 atoms, 32 k-points, spin-polarised, 6 steps): 10 s on 16 vCPUs (AMD EPYC).", "PBEsol single point with band energies, 3 runs (22 atoms, 128 k-points, spin-polarised): from 19 s (bands at 44 k-points) to 20 s (bands at 38 k-points) on 16 vCPUs (AMD EPYC), summing to 58 s.", "PBEsol DFPT Γ-point phonons, permittivity and Born charges with their ground state (22 atoms, 54 k-points, further k-points of its own for the field's response, spin-polarised): 3.4 min on 16 vCPUs (Intel Xeon).", "Together these used 11 vCPU-hours."]}}